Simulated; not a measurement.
{"formula": "NiNb3Se6", "space_group": "P6_322", "property": "core-level shift in X-ray photoemission", "of": {"line": "Se 3d", "reference": "2H-NbSe₂, in space group 194"}, "method": {"name": "r²SCAN without spin–orbit coupling, with a core electron lifted to the Fermi level on one atom in a supercell of 60 atoms, and the valence electrons relaxed (ΔSCF). Our own script subtracts the reference crystal's result", "program": "VASP 6.6.1", "known_error": "Our only tests on magnets were ten lines of Fe, Co, Ni, NiO, Co₃Sn₂S₂, CuBi₂O₄ and VN (to which r²SCAN gives moments), of which divalent Cu's lay 1.5 eV below the measured one, and the others from 0.7 below to 0.4 above, while in ionic oxides without moments most lines were about 1 eV too high."}, "notes": ["The spins were started in the crystal's antiferromagnetic order. The reference, 2H-NbSe₂, is calculated with no moments allowed, so any shift includes what the moments themselves do.", "A positive shift is a higher binding energy than the reference's. The initial-state part is from the level's depth in the ground state, and the screening part is positive where the hole is screened less well than in the reference. Satellites, vibrations and surfaces are left out.", "The level's depth is from the crystal's own cell, and the screening part from two runs of the supercell with the same settings, with the hole and without. There the hole's atom is a species of its own, and the others may have softer PAW files.", "The reference was calculated at its measured structure.", "The remaining notes are on the crystal's structure and ground state.", "Without a U, r²SCAN can turn an insulating sulfide or selenide with moments into a metal, as r²SCAN did GaV₄S₈ in our tests, though most such metals had no gap in HSE06 either.", "r²SCAN can give a metal moments that are too large, or that the real one lacks, and can choose the wrong order."], "structure": {"cell": {"a": 6.048, "c": 12.575}, "sites": [["Ni", "2c", "1/3", "2/3", 0.25], ["Nb", "2a", 0, 0, 0], ["Nb", "4f", "1/3", "2/3", 0.5007], ["Se", "12i", 0.0023, 0.3332, 0.8682]], "relaxed_in": "r²SCAN", "starting_structure": "a calculated one from the Materials Project"}, "values": {"binding_energy_from_the_fermi_level_eV": 53.71, "binding_energy_shift_eV": 0.61, "initial_state_part_eV": 0.48, "screening_part_eV": 0.13, "counted_from": "the Fermi level", "reference_counted_from": "the Fermi level"}, "ground_state": {"method": "r²SCAN", "program": "our DFT code", "energy_above_hull_meV_per_atom": 6, "magnetic_order": "antiferromagnetic"}, "run_times": {"this_property": ["VASP, r²SCAN ground state with its core levels, 2 runs: 56 s (6 atoms, 784 k-points) and 17 min (20 atoms, 256 k-points, spin-polarised) on 16 vCPUs (AMD EPYC).", "VASP, r²SCAN ΔSCF core-level binding energy from a ground state and a core-hole run, 2 runs (3×3×3 k-mesh): 11 min (54 atoms) and 59 min (60 atoms, spin-polarised) on 16 vCPUs.", "Together these used 23 vCPU-hours.", "Its runs, timed or not, include those on its reference."]}}